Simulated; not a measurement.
{"material": "amorphous SiO₂/largely crystalline HfO₂ with an oxide layer of 50% La and 50% Lu, at 3.6×10¹⁴ cations/cm²", "family": "thinner and thicker dipole layers between amorphous silica and largely crystalline hafnia", "design": {"dopant": "Lu", "codopant": "La", "share": 50, "cations": 4}, "added_cations_1e14_per_cm2": {"La": 1.81, "Lu": 1.81}, "method": "Learned potentials made this structure. NEP89 quenched the two films, and PET-MAD relaxed them, and then, with every mass set to 25 u, melted the middle of the stack at 5000 K, held it at 3200 K for 4.5 ps, cooled it to 1400 K in 9 ps and then to 100 K, and relaxed it. r²SCAN at 500 eV (PAW, Γ point, dipole correction) then relaxed it for up to 12 steps, towards 0.12 eV/Å. Atoms tagged 0 stayed where the potentials put them, and those tagged 2 moved as one body. The undoped stacks' and crystalline oxides' values were calculated beforehand in the DFT code, with the same PAW files. A threshold shift is the vacuum step of a blank, which is the same stack with a layer of HfO₂, less this stack's. The blank's layer has as many cations as this one. What HSE06 adds to the blank is taken from a blank with eight. No cell was tested for whether bonds still join the silica to the hafnia.", "check_against_measurements": "At this dose the method failed its check. With La, Al and Y, mean shifts from the blank were 0.165 V off, where predicting no shift gives 0.166, though the three came out in the measured order. From the stack with no layer, which wasn't the check's zero, they were 0.05 V off. The measured values were interpolated or scaled from other doses, and the other elements and quantities are unchecked at this one. Measured with La alone, in other stacks: −55 mV for each 10¹⁴/cm² (Suarez-Segovia et al., IEEE Electron Device Letters), and −0.35 V from a cap of unknown dose (Sato et al., VLSI Symposium 2008). No measured shift was compared for Lu.", "limits": "There is no silicon channel, gate metal or fixed charge, and the layer was put at the interface by hand. The potentials have no explicit long-range electrostatics. PET-MAD's energies favour large dipoles more than r²SCAN's do, so it probably exaggerates differences between layers. The slab's free faces can set its gap. The melt's height is fixed by an assumed volume for each oxide, which the added thickness mostly repeats.", "note": "This is one small glass. Its step scatters from glass to glass by 0.6 to 1.2 V, depending on the layer, so only the mean of many is a prediction. A state's shares are as the DFT code divides it among the atoms, and another division would give other shares.", "zero_of_the_shifts": "The blank only adds HfO₂ to HfO₂, which should shift nothing, yet its vacuum step lies 0.21 ± 0.05 V from that of the stack with no layer, for an unknown cause. So the zero of these shifts is unsure by about that much, and those from the blank were mostly more negative than the measured ones.", "threshold_shift_of_all_cells_V": {"mean": -0.319, "standard_error": 0.07, "cells": 128, "mean_from_the_stack_with_no_layer": -0.106}, "r2SCAN": {"vacuum_step_hafnia_less_silica_eV": -0.803, "slab_gap_eV": 4.123, "highest_filled_state_shares": {"O": 0.95, "Si": 0.0, "Hf": 0.04, "La": 0.0, "Lu": 0.01}, "lowest_empty_state_shares": {"O": 0.05, "Si": 0.0, "Hf": 0.0, "La": 0.94, "Lu": 0.0}, "threshold_shift_V": -1.514, "largest_force_left_eV_per_angstrom": 0.1, "dopants": {"La": {"effective_coordination_number": 4.3, "oxygen_bond_angstrom": 2.363, "share_of_its_oxygens_on_Si": 0.3, "share_of_its_oxygens_on_Hf": 0.7}, "Lu": {"effective_coordination_number": 5.26, "oxygen_bond_angstrom": 2.214, "share_of_its_oxygens_on_Si": 0.09, "share_of_its_oxygens_on_Hf": 1.0}}, "Si_O_Si_bridges": 46, "oxygens_on_one_Si": 5, "O_O_bonds": 0}, "structure_from_the_learned_potentials": {"cell_angstrom": [10.5, 10.5, 28.0], "elements": "O O Si O Si O O O O O Si Si O O O O O O O Si O O Si O O O O O Si O O O O Si O Si O Si O O Si O O O Si O O O Si O Si Si Si Si Si O O O O O O O O O Si Si Si Si O Si O Si Hf O O O Hf Hf O O O O O O Hf Hf O O O O O O O O O O O O O O O Hf Hf O O Hf Hf O O Hf Hf O O O Hf O O Hf Hf Hf O Hf O O O O O Hf O O Hf Hf O Hf O O O O Hf Hf O O Hf Hf O La O Lu Lu O La O O O", "tags": "0001001101111000001110110011010100000101011001001011111111001111100000001122122121212221211112212222221121111222212211221121211222112111121211121111111111", "positions_angstrom": [[3.497, 2.172, 6.328], [4.709, 10.22, 8.655], [0.591, 2.062, 8.69], [7.42, 2.542, 9.537], [2.102, 1.363, 6.339], [1.678, 7.81, 5.231], [0.661, 1.941, 10.282], [3.796, 4.807, 12.675], [9.574, 1.588, 8.347], [8.666, 0.381, 10.512], [6.895, 4.045, 9.834], [9.425, 5.197, 11.423], [5.433, 3.916, 15.306], [1.025, 2.388, 5.673], [9.637, 4.157, 6.421], [4.038, 8.484, 5.883], [7.383, 0.137, 8.298], [5.687, 0.768, 6.488], [5.266, 0.788, 10.985], [4.353, 5.054, 11.221], [10.313, 5.924, 10.244], [10.448, 8.305, 8.964], [4.432, 1.034, 9.604], [8.046, 4.8, 10.679], [1.365, 6.654, 7.611], [8.922, 6.267, 8.042], [8.377, 7.721, 10.301], [2.341, 7.71, 9.902], [2.509, 8.99, 5.989], [8.943, 9.189, 12.52], [2.26, 10.498, 5.463], [2.941, 1.303, 10.117], [4.19, 7.248, 8.259], [8.236, 1.189, 9.166], [9.948, 6.637, 5.696], [6.011, 10.142, 7.63], [7.526, 5.428, 6.002], [3.646, 6.713, 9.662], [5.747, 3.474, 6.403], [4.602, 6.739, 10.997], [4.978, 2.168, 6.943], [9.194, 6.464, 12.456], [2.848, 3.24, 15.127], [4.911, 2.234, 8.586], [9.001, 5.64, 6.55], [6.816, 7.508, 12.371], [5.216, 6.1, 6.363], [1.629, 1.094, 7.887], [1.779, 1.153, 11.311], [0.963, 3.523, 8.05], [5.663, 8.06, 13.346], [9.493, 7.028, 9.336], [4.597, 0.288, 12.397], [10.492, 2.629, 13.051], [8.33, 7.747, 11.927], [3.324, 5.121, 9.885], [4.645, 7.063, 14.138], [1.466, 2.175, 12.568], [6.573, 4.87, 8.456], [2.074, 9.091, 7.541], [4.723, 9.117, 12.524], [5.597, 4.107, 10.807], [0.688, 10.258, 11.518], [5.176, 1.015, 13.647], [9.582, 0.066, 11.784], [6.244, 4.941, 6.849], [4.938, 7.596, 6.891], [1.471, 7.997, 8.537], [6.199, 8.6, 7.163], [1.042, 6.544, 6.012], [1.518, 5.007, 5.728], [0.704, 3.779, 6.448], [8.772, 1.593, 17.373], [2.584, 4.104, 17.663], [6.53, 6.675, 20.954], [10.03, 4.152, 20.764], [8.438, 7.05, 17.417], [8.28, 5.559, 21.246], [8.275, 9.439, 22.7], [8.272, 0.367, 18.984], [6.53, 4.15, 20.762], [9.277, 7.733, 15.603], [3.029, 6.674, 20.956], [10.115, 5.418, 16.85], [4.779, 5.56, 21.246], [1.278, 0.312, 21.232], [8.282, 7.0, 22.766], [8.186, 3.249, 18.285], [10.028, 1.431, 20.946], [1.358, 8.456, 14.541], [4.923, 8.145, 18.351], [1.207, 5.516, 19.171], [2.318, 7.889, 17.521], [4.777, 9.44, 22.704], [4.779, 6.999, 22.769], [7.454, 1.082, 16.036], [6.526, 9.403, 20.751], [4.777, 4.186, 22.715], [10.029, 6.677, 20.944], [4.777, 1.744, 22.761], [10.03, 9.406, 20.749], [6.53, 8.149, 22.337], [5.287, 7.8, 16.249], [4.864, 0.154, 19.132], [3.029, 9.4, 20.75], [10.023, 9.483, 18.661], [9.964, 4.404, 18.589], [8.375, 5.627, 19.034], [6.685, 6.237, 16.908], [1.278, 5.56, 21.245], [10.03, 8.147, 22.331], [1.28, 4.186, 22.717], [1.278, 1.743, 22.763], [4.041, 6.152, 16.488], [3.029, 8.149, 22.337], [3.028, 1.426, 20.945], [9.499, 1.299, 12.848], [3.929, 4.929, 14.751], [10.029, 2.893, 22.344], [6.529, 2.892, 22.343], [0.075, 2.774, 17.456], [1.157, 3.825, 15.956], [8.278, 4.186, 22.719], [8.197, 8.284, 19.029], [3.027, 4.15, 20.761], [4.667, 5.436, 19.177], [4.254, 9.59, 16.36], [4.777, 0.31, 21.23], [1.274, 6.998, 22.766], [6.528, 1.427, 20.948], [3.412, 2.693, 18.777], [3.037, 6.084, 18.265], [8.278, 1.744, 22.765], [3.252, 9.712, 18.144], [3.008, 1.216, 17.584], [5.172, 2.841, 18.124], [1.313, 10.314, 19.078], [1.278, 9.438, 22.703], [0.752, 7.301, 16.054], [8.279, 0.313, 21.231], [7.123, 8.796, 16.88], [10.396, 7.761, 17.896], [6.494, 9.382, 18.72], [3.029, 2.892, 22.34], [1.71, 5.666, 15.275], [4.907, 1.722, 15.783], [10.441, 3.022, 14.597], [6.447, 4.555, 18.307], [8.281, 9.649, 15.272], [10.02, 3.927, 12.171], [2.255, 8.433, 12.676], [9.76, 10.353, 16.827], [2.945, 0.213, 12.267], [6.408, 8.759, 14.58]]}, "structure_after_r2SCAN": {"cell_angstrom": [10.5, 10.5, 28.0], "elements": "O O Si O Si O O O O O Si Si O O O O O O O Si O O Si O O O O O Si O O O O Si O Si O Si O O Si O O O Si O O O Si O Si Si Si Si Si O O O O O O O O O Si Si Si Si O Si O Si Hf O O O Hf Hf O O O O O O Hf Hf O O O O O O O O O O O O O O O Hf Hf O O Hf Hf O O Hf Hf O O O Hf O O Hf Hf Hf O Hf O O O O O Hf O O Hf Hf O Hf O O O O Hf Hf O O Hf Hf O La O Lu Lu O La O O O", "tags": "0001001101111000001110110011010100000101011001001011111111001111100000001122122121212221211112212222221121111222212211221121211222112111121211121111111111", "positions_angstrom": [[3.497, 2.172, 6.328], [4.709, 10.22, 8.655], [0.591, 2.062, 8.69], [7.42, 2.547, 9.517], [2.102, 1.363, 6.339], [1.678, 7.81, 5.231], [0.693, 1.965, 10.28], [3.867, 5.011, 12.688], [9.574, 1.588, 8.347], [8.7, 0.43, 10.536], [6.915, 4.051, 9.836], [9.463, 5.179, 11.41], [5.623, 4.246, 15.219], [1.025, 2.388, 5.673], [9.637, 4.157, 6.421], [4.038, 8.484, 5.883], [7.383, 0.137, 8.298], [5.687, 0.768, 6.488], [5.325, 0.953, 10.929], [4.42, 5.142, 11.224], [10.341, 5.902, 10.216], [10.448, 8.305, 8.964], [4.436, 1.044, 9.584], [8.084, 4.793, 10.664], [1.365, 6.654, 7.611], [8.922, 6.267, 8.042], [8.401, 7.704, 10.302], [2.346, 7.72, 9.899], [2.509, 8.99, 5.989], [9.03, 9.202, 12.47], [2.26, 10.498, 5.463], [2.939, 1.254, 10.078], [4.19, 7.248, 8.259], [8.236, 1.189, 9.166], [9.948, 6.637, 5.696], [6.011, 10.142, 7.63], [7.526, 5.428, 6.002], [3.658, 6.743, 9.664], [5.747, 3.474, 6.403], [4.672, 6.82, 10.943], [4.978, 2.168, 6.943], [9.265, 6.453, 12.441], [3.024, 3.524, 15.084], [4.911, 2.234, 8.586], [9.001, 5.64, 6.55], [6.908, 7.512, 12.395], [5.216, 6.1, 6.363], [1.629, 1.094, 7.887], [1.821, 1.166, 11.306], [0.963, 3.523, 8.05], [5.82, 8.264, 13.294], [9.508, 7.015, 9.335], [4.699, 0.45, 12.352], [10.569, 2.654, 13.079], [8.416, 7.748, 11.928], [3.347, 5.16, 9.925], [4.697, 7.371, 14.057], [1.529, 2.201, 12.559], [6.573, 4.87, 8.456], [2.074, 9.091, 7.541], [4.962, 9.306, 12.385], [5.628, 4.152, 10.82], [0.762, 10.288, 11.491], [5.268, 1.216, 13.577], [9.662, 0.086, 11.774], [6.244, 4.941, 6.849], [4.938, 7.596, 6.891], [1.471, 7.997, 8.537], [6.199, 8.6, 7.163], [1.042, 6.544, 6.012], [1.518, 5.007, 5.728], [0.704, 3.779, 6.448], [8.969, 1.992, 17.221], [2.752, 4.47, 17.571], [6.743, 7.117, 20.83], [10.243, 4.594, 20.64], [8.611, 7.464, 17.329], [8.492, 6.001, 21.122], [8.488, 9.881, 22.576], [8.485, 0.804, 18.856], [6.742, 4.592, 20.638], [9.468, 8.098, 15.513], [3.242, 7.116, 20.832], [10.329, 5.773, 16.734], [4.992, 6.002, 21.122], [1.491, 0.754, 21.108], [8.495, 7.442, 22.642], [8.379, 3.661, 18.104], [10.241, 1.873, 20.822], [1.535, 8.715, 14.46], [5.138, 8.577, 18.268], [1.387, 5.934, 19.054], [2.526, 8.246, 17.42], [4.99, 9.882, 22.58], [4.992, 7.441, 22.645], [7.603, 1.434, 15.944], [6.739, 9.845, 20.626], [4.99, 4.628, 22.591], [10.242, 7.119, 20.82], [4.99, 2.186, 22.637], [10.242, 9.848, 20.624], [6.743, 8.591, 22.212], [5.459, 8.156, 16.204], [5.066, 0.594, 19.006], [3.242, 9.842, 20.626], [10.225, 9.89, 18.535], [10.159, 4.802, 18.485], [8.576, 6.034, 18.92], [6.869, 6.63, 16.806], [1.491, 6.002, 21.121], [10.242, 8.589, 22.207], [1.493, 4.628, 22.593], [1.491, 2.185, 22.639], [4.239, 6.487, 16.425], [3.242, 8.591, 22.213], [3.241, 1.868, 20.82], [9.595, 1.276, 12.917], [4.089, 5.231, 14.735], [10.242, 3.335, 22.22], [6.742, 3.334, 22.218], [0.295, 3.142, 17.424], [1.33, 4.116, 15.87], [8.49, 4.628, 22.594], [8.394, 8.718, 18.917], [3.24, 4.592, 20.637], [4.883, 5.874, 19.068], [4.452, 9.97, 16.27], [4.99, 0.752, 21.106], [1.487, 7.44, 22.642], [6.741, 1.869, 20.824], [3.593, 3.06, 18.676], [3.22, 6.445, 18.185], [8.491, 2.186, 22.64], [3.446, 10.1, 18.051], [3.201, 1.601, 17.47], [5.343, 3.243, 18.015], [1.522, 10.705, 18.946], [1.49, 9.88, 22.579], [0.932, 7.606, 15.99], [8.492, 0.755, 21.107], [7.304, 9.185, 16.771], [10.579, 8.153, 17.794], [6.708, 9.845, 18.595], [3.242, 3.334, 22.216], [1.895, 5.956, 15.173], [5.082, 2.044, 15.699], [10.581, 3.13, 14.607], [6.631, 4.942, 18.197], [8.467, 10.005, 15.149], [10.05, 3.906, 12.16], [2.544, 8.467, 12.679], [9.938, 10.736, 16.696], [3.051, 0.288, 12.258], [6.586, 8.998, 14.485]]}, "run_times": ["melt and quench of 2 cells with the learned potential PET-MAD, 64 runs (154 atoms): 2,233 to 4,545 s each on 4 vCPUs (AMD EPYC, Intel Xeon).", "r²SCAN relaxation, 128 runs (154 atoms): 103 to 852 s each on 16 vCPUs (AMD EPYC, Intel Xeon).", "HSE06 single point, 4 runs (154 atoms): 422 to 694 s each on 16 vCPUs (AMD EPYC)."]}